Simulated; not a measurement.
{"formula": "Hf3Zr2Pt2", "space_group": "C2/m", "property": "optical response and colour of a metal", "method": {"name": "r²SCAN", "program": "dft", "known_error": "In our tests on 21 metals, its reflectance near 633 nm missed the measured one by 4 percentage points in the median, but by 19 to 28 in copper, TiN and AuAl₂, and in an earlier test by 38 in VN."}, "notes": ["The spectrum is that of independent particles, without local fields or spin–orbit coupling. The free electrons' damping isn't calculated, but taken as 0.1 eV. The transitions between bands are smeared by 0.1 eV, and their lifetimes, which would smooth peaks and dips, are left out.", "A reflectance is a flat surface's at normal incidence, and the colour is that of its mirror reflection in daylight. They and ε are means over polarisations. The film is free-standing and has that mean ε, and the sunlight is AM1.5G. The sphere is far smaller than the wavelength, and a value for a range is a mean over photon energy.", "The lowest plasmon is taken as the first energy at which ε₁ rises through zero with an ε₂ under 2, or under 5 if that zero is sharp. The strongest peak of energy loss can lie far higher. Over 8 eV ε₁ often grazes zero, so the plasmon can be many eV wide, and another zero could have counted. Its energy hasn't been tested against measurement."], "structure": {"cell": {"a": 11.429, "b": 3.4, "c": 8.332, "beta": 114.71}, "sites": [["Hf", "2a", 0, 0, 0], ["Hf", "4i", 0.1119, 0, 0.4478], ["Zr", "4i", 0.3471, 0, 0.1815], ["Pt", "4i", 0.335, 0, 0.766]], "relaxed_in": "r²SCAN", "starting_structure": "a calculated one from the Alexandria database"}, "values": {"unscreened_plasma_energy_of_free_electrons_eV": 2.9, "least_unscreened_plasma_energy_over_polarisations_eV": 2.34, "polarisation_of_plasmon_and_onset": "in the direction in which the crystal conducts best", "lowest_plasmon_eV": 14.92, "interband_onset_eV": null, "reflectance_percent": {"450 nm": 52, "550 nm": 54, "633 nm": 56, "650 nm": 56}, "permittivity_at_633_nm": {"ε1": -0.66, "ε2": 22}, "interband_ε2": {"0.5 eV": 82, "0.75 eV": 46, "1 eV": 38, "1.25 eV": 31, "1.5 eV": 26, "2 eV": 22, "3 eV": 14, "5 eV": 11}, "plasmonic_quality_−ε1/ε2_at_633_nm": 0.03, "colour_CIELAB": {"L*": 79, "a*": 1, "b*": 2, "C*": 2}, "sunlight_absorbed_by_an_opaque_piece_percent": 42, "daylight_through_a_10_nm_film_percent": 22, "width_of_hyperbolic_range_eV": 0.0, "absorption_of_a_small_sphere_in_water_um2_per_um3": {"400 to 700 nm": 15, "700 to 1350 nm": 4.8}, "mean_interband_ε2_from_800_to_2500_nm": 41}, "ground_state": {"method": "r²SCAN", "program": "dft", "energy_above_hull_meV_per_atom": 52, "magnetic_order": "none"}, "notes_on_the_results": {"notes": ["The free electrons' plasma energy is 2.90 eV (3.5 along b, 2.7 at 49° from a and 2.3 at 24° from c). The plasmon is given for light polarised in the direction in which the crystal conducts best. That polarisation's ε₁ first rises through zero at 1.33 eV, but with an ε₂ of 28 that is too damped to count as a plasmon. The lowest zero that is sharp, or has little loss, is the plasmon at 14.92 eV.", "Up to 8 eV, the mean ε₂ of the transitions between bands has a local peak of 11 at 5.1 eV. For light polarised in the direction in which the crystal conducts best, the ε₂ of the transitions between bands is already over 1 at 0.3 eV, the lowest energy that is looked at, so no onset is given. A clear window, in which it stays under 1 just above the plasmon, is looked for only where the plasmon lies under 5 eV.", "At 633 nm, by axis, ε is −4.4 + 25i along b, −0.98 + 19i at 42° from c and 3.4 + 23i at 17° from a. Depending on the polarisation, the reflectance runs from 53 to 61%, a contrast of 7 points by the unrounded values.", "The absorption of a small sphere of it in water has no strong, clear peak between 0.5 and 5 eV, but rises to 43 μm² per μm³ by 5 eV. The sphere's plasmon needs ε₁ near −3.5 and a small ε₂.", "From 0.69 eV to 2.91 eV, ε₁ is negative for one polarisation and positive for another, and that is the widest of several such stretches. But to count as hyperbolic it has to be larger in size than ε₂ in both, and no such range is 0.05 eV wide. Within that stretch it comes nearest at 0.88 eV, where ε is −9.6 + 38i along b and 8.1 + 42i at 21° from c."]}, "run_times": {"this_property": ["r²SCAN single point with independent-particle optics (7 atoms, 432 k-points, 149 bands, k·p interpolation between the k-points): 3.1 min on 4 vCPUs (AMD EPYC)."]}}